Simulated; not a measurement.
{"formula": "Ca3In2", "space_group": "P4_2/mnm", "property": "plasma frequency and Fermi velocity", "method": {"name": "r²SCAN", "program": "The DFT code and BoltzTraP2 26.3.1", "known_error": "In our tests on 28 metals, its plasma frequencies missed the measured ones by 13% in the median and were mostly too high, most of all in the magnets Fe and FeSn, at 1.7 and 2.6 times the measured."}, "notes": ["BoltzTraP2 interpolated the bands from 1518 irreducible k-points. The sums over the Fermi surface are at 300 K, without spin–orbit coupling. The plasma frequency is Drude's, unscreened. All electrons are taken to have one mean free path λ, which isn't calculated. Correlations that make electrons heavier are left out.", "These are the figures of the magnetic order that is given, and can change much with that order."], "caution": "The crystal's structure or ground state is in some doubt; see the notes after the results.", "structure": {"cell": {"a": 8.839, "c": 7.995}, "sites": [["Ca", "4d", 0, 0.5, 0.25], ["Ca", "4f", 0.1513, 0.1513, 0], ["Ca", "4g", 0.3033, 0.6967, 0], ["In", "8j", 0.3758, 0.3758, 0.2025]], "relaxed_in": "r²SCAN", "starting_structure": "a calculated one from the Alexandria database"}, "values": {"plasma_frequency_eV": 2.08, "rms_fermi_velocity_1e5_m_per_s": 2.97, "resistivity_times_mean_free_path_1e-16_ohm_m2": 36.3, "lowest_plasma_frequency_eV": 1.86, "highest_plasma_frequency_eV": 2.45, "resistivity_times_mean_free_path_along_best_axis_1e-16_ohm_m2": 26.4, "resistivity_times_mean_free_path_along_worst_axis_1e-16_ohm_m2": 44.7, "spin_polarisation_of_current_percent": 44}, "ground_state": {"method": "r²SCAN", "program": "dft", "energy_above_hull_meV_per_atom": 16, "magnetic_order": "ferromagnetic", "kind_of_order_is_decided_in_this_method": false}, "notes_on_the_results": {"notes": ["The plasma frequency is 1.86 eV in the ab plane and 2.45 along c, with a root mean square of 2.08.", "The resistivity times λ is 44.7 × 10⁻¹⁶ Ω m² in the ab plane and 26.4 along c, with a harmonic mean of 36.3.", "The mean plasma frequency is 1.76 eV for the majority spin and 1.10 eV for the minority spin, which add in squares. In these sums the two spins have 0.41 and 0.18 states per eV and atom, with root-mean-square velocities of 3.02 and 2.87 × 10⁵ m/s. With one relaxation time, the current's spin polarisation is 44%, in favour of the majority spin.", "The remaining notes are on the crystal's structure and ground state.", "DFT often gives a metal weak moments that the real one lacks, so this one's may not be real."]}, "run_times": {"this_property": ["r²SCAN single point with band energies, 12 runs (20 atoms, 144 k-points, spin-polarised): from 31 s (bands at 24 k-points) to 5.0 min (bands at 245 k-points) on 16 vCPUs, summing to 32 min.", "BoltzTraP2, band interpolation and Boltzmann transport, 6 runs (20 atoms): from 2 s (17 bands, 24 irreducible k-points) to 24 s (18 bands, 1,518 irreducible k-points) on 4 vCPUs (Intel Xeon), summing to 43 s.", "Together these used 8.7 vCPU-hours."]}}